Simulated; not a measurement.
{"formula": "Cs4Ge(P2S6)2", "space_group": "C2/c", "property": "effective masses", "method": {"name": "r²SCAN+rVV10 without spin–orbit coupling or phonons, as the bare bands' conductivity masses, averaged over each edge's carriers at 300 K", "program": "The DFT code and BoltzTraP2 26.3.1", "known_error": "We have no test on bands as narrow as its holes', whose masses depend strongly on the functional, and whose real carriers often hop as small polarons, while in our tests the electrons' masses of 12 semiconductors were 8% off HSE06's."}, "notes": ["A carrier's mass is the harmonic mean over directions.", "The distance to the next band is the least at one k-point, among the states within 0.1 eV of the edge.", "A density-of-states mass gives the effective density of states at 300 K, and can lie under the conductivity mass where a band isn't parabolic.", "Coordinates of k are in the reciprocal axes of the conventional cell.", "The remaining notes are on the crystal's structure and ground state.", "The gap in r²SCAN+rVV10 is typically 20 to 30% too narrow, by our tests."], "caution": "Some of these results are doubtful; see the notes after them.", "structure": {"cell": {"a": 12.556, "b": 8.243, "c": 24.201, "beta": 101.78}, "sites": [["Cs", "8f", 0.0923, 0.0553, 0.1881], ["Cs", "8f", 0.1907, 0.4873, 0.551], ["Ge", "4e", 0, 0.5008, 0.25], ["P", "8f", 0.0839, 0.3156, 0.869], ["P", "8f", 0.1449, 0.4282, 0.3854], ["S", "8f", 0.0471, 0.2952, 0.4211], ["S", "8f", 0.0576, 0.2259, 0.9401], ["S", "8f", 0.0708, 0.3709, 0.6851], ["S", "8f", 0.1382, 0.3514, 0.2976], ["S", "8f", 0.1746, 0.1934, 0.8249], ["S", "8f", 0.201, 0.0593, 0.5766]], "relaxed_in": "r²SCAN+rVV10", "starting_structure": "a calculated one from the Materials Project"}, "values": {"electron_mass_mₑ": 2.2, "electron_masses_by_direction_mₑ": {"at 4° from the normal to the bc plane": 1.5, "at 4° from c": 2.0, "along b": 5.0}, "electron_density_of_states_mass_mₑ": 2.5, "effective_density_of_conduction_states_at_300_K_per_cm3": 1e+20, "conduction_bottom_at": "Γ", "distance_to_the_next_conduction_band_eV": 0.0, "hole_mass_mₑ": 15, "hole_masses_by_direction_mₑ": {"at 2° from [10−1]": 8.9, "along b": 23, "at 27° from the normal to the bc plane": 24}, "hole_density_of_states_mass_mₑ": 10, "effective_density_of_valence_states_at_300_K_per_cm3": 8.3e+20, "valence_top_at": "near k = (0.5, 0.01, −0.56)", "distance_to_the_next_valence_band_eV": 0.0}, "ground_state": {"method": "r²SCAN+rVV10", "program": "dft", "energy_above_hull_meV_per_atom": 0, "magnetic_order": "none"}, "notes_on_the_results": {"notes": ["HSE06 puts the valence top at zone-boundary point k = (0.5, 0.5, −0.5), so the holes' masses may differ from these."]}, "run_times": {"this_property": ["r²SCAN+rVV10 single point with band energies, 6 runs (42 atoms, 9 k-points): from 10 s (bands at 2 k-points) to 2.2 min (bands at 320 k-points) on 16 vCPUs (AMD EPYC), summing to 7.4 min.", "BoltzTraP2, band interpolation and Boltzmann transport (42 atoms, 15 bands, 267 irreducible k-points): 3 s on 4 vCPUs (AMD EPYC).", "Together these used 2.0 vCPU-hours."]}}